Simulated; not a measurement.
{"material": "P4₂/nmc Nb₄O₅(101) on Pmmn Cu₃Al(001)", "family": "joints between two conductors", "design": {"substrate": "Cu3Al", "film": "Nb4O5", "fit": 1}, "method": "One abrupt interface between two stoichiometric slabs in vacuum, at 0 K, with the film strained to the substrate. Indices are on the axes of each space group's standard setting. Each crystal was relaxed beforehand in r²SCAN+rVV10 in VASP. The learned potential PET-MAD ranked its faces and endings, and with D3 chose the arrangement, and but for magnetic metals and some other magnets set the film's thinning and inner displacements and each slab's far face, which DFT holds as they are. r²SCAN+rVV10 in our DFT code (PAW, 480 eV, dipole correction) relaxed up to 6 Å on each side of the interface, and the same atoms of each slab alone, for up to three pairs of endings. The values are those of the pair with the highest work of separation less the cost of its two cuts, which is the potential's less what the bare slabs gain in DFT.", "check_against_measurements": {"summary": "The works were compared with published values for 30 pairs. The 6 pairs of solid elements, whose values rest on estimated surface energies, were 0.27 J/m² off (root mean square), but the 24 of a metal on a carbide, nitride or boride, mostly measured as liquid drops and then raised by 28% (the median by which the solid metals' calculated surface energies exceed their liquids' measured surface tensions), were 1.3 J/m² too high on average, and their differences hardly beat predicting none (1.15 against 1.26 J/m²). The work functions of 41 faces, nearly all of elements, were 0.31 eV off, and 0.11 eV too low on average. Works between other compounds, and the distance, are unchecked. About a fifth of the library was added after this comparison: most of its magnets, ordered alloys and semimetals, every crystal of over 24 atoms, and those with Pr, Nd or a noble gas.", "properties": {"work of separation": {"bar": "missed, with an error in a change of 1.18 J/m², against a bar of 0.45 and 1.44 for predicting no change", "least_change_taken_as_resolved": "1.45 J/m²"}, "contact potential": {"bar": "missed, with an error in a change of 0.41 eV, against a bar of 0.30 and 0.82 for predicting no change", "least_change_taken_as_resolved": "0.45 eV"}}}, "warnings": ["Nothing tests how far the two crystals would react in time, or whether this interface could be grown. Other faces, endings or oxygen contents can give very different values."], "substrate": {"formula": "Cu3Al", "space_group": "Pmmn", "lattice_lengths_A": [4.175, 5.096, 4.498], "face": "(001)", "cells_in_the_ending": 1, "outer_planes_before_relaxing": "CuAl, Cu₂ at 0.8 Å, Cu₂ at 2.2 Å", "on_the_relaxed_bare_face": "each element's outermost atom lies at a depth of 0.0 Å for Al and 0.1 Å for Cu", "bare_work_function_eV": 4.52}, "film": {"formula": "Nb4O5", "space_group": "P4_2/nmc", "lattice_lengths_A": [6.645, 6.645, 4.8], "face": "(101)", "cells_in_the_ending": 1, "outer_planes_before_relaxing": "O, Nb at 0.4 Å, Nb₂ at 0.8 Å, O₄ at 1.1 Å (the cut goes through a plane of O₂, and leaves it partly filled, with O)", "on_the_relaxed_bare_face": "each element's outermost atom lies at a depth of 0.0 Å for O and 0.7 Å for Nb", "note": "The lattice lengths are the unstrained crystal's, and the bare levels the strained film's.", "bare_work_function_eV": 3.57}, "fit": "2 cells of Nb₄O₅(101) on 5 of Cu₃Al(001), with [010] along [110], in 106.4 Å² and 228 atoms; the film is strained by −0.8% and −1.5% in the plane and +1.0% along its normal", "values": {"work_of_separation_J_per_m2": 1.83, "shortest_distance_across_A": 1.87, "contact_potential_eV": -0.94}, "standard_errors": {}, "definitions": {"work_of_separation_J_per_m2": "The energy to part the interface into two relaxed slabs, with the film still strained.", "shortest_distance_across_A": "The shortest distance between an atom of the substrate and one of the film.", "contact_potential_eV": "The film's work function less the substrate's, on the bare faces that join."}, "search": ["the learned potential PET-MAD, with D3's dispersion, relaxed 32 placings of 4 pairs of endings, and has a work of separation of 2.13 J/m² for this one", "Cu₃Al ends, before relaxing and in one cell of its face, in CuAl, Cu₂ at 0.8 Å, Cu₂ at 2.2 Å", "Nb₄O₅ ends, before relaxing and in one cell of its face, in O, Nb at 0.4 Å, Nb₂ at 0.8 Å, O₄ at 1.1 Å (the cut goes through a plane of O₂, and leaves it partly filled, with O)"], "other_endings": ["in the same DFT with Cu₃Al ending in Cu₂, CuAl at 0.8 Å, CuAl at 2.3 Å, which ranks 0.06 J/m² behind: contact potential −1.27 eV and work of separation 1.75 J/m², with a bare work function of 4.84 eV for Cu₃Al and O–Cu nearest across (its joined cell's furthest atom, of O, moved 0.49 Å)", "in the same DFT with Nb₄O₅ ending in Nb, O₄ at 0.8 Å, Nb₂ at 1.1 Å, Nb at 1.6 Å (the cut goes through a plane of Nb₂, and leaves it partly filled, with Nb), which ranks 0.06 J/m² behind: contact potential −1.28 eV and work of separation 1.93 J/m², with a bare work function of 3.24 eV for Nb₄O₅ and O–Al nearest across (its joined cell's furthest atom, of Nb, moved 0.74 Å)"], "bonding": "shortest distance across 1.87 Å (O–Al, the film's atom first); contacts within 1.17 times their covalent radii and 0.7 Å of both atoms' shortest: O–Al 3.8 per nm² at 1.87–1.93 Å, O–Cu 0.9 per nm² at 2.16 Å, Nb–Cu 16.9 per nm² at 2.55–3.42 Å", "structure": {"cell_A": [[4.175, 5.096, 0.0], [-12.525, 10.192, 0.0], [0.0, 0.0, 38.4]], "symbols": "Al Cu Cu Cu Cu Cu Cu Al Al Cu Cu Cu Cu Cu Cu Al Al Cu Cu Cu Cu Cu Cu Al Al Cu Cu Cu Cu Cu Cu Al Al Cu Cu Cu Cu Cu Cu Al Al Cu Cu Cu Cu Cu Cu Al Al Cu Cu Cu Cu Cu Cu Al Al Cu Cu Cu Cu Cu Cu Al Al Cu Cu Cu Cu Cu Cu Al Al Cu Cu Cu Cu Cu Cu Al Al Cu Cu Cu Cu Cu Cu Al Al Cu Cu Cu Cu Cu Cu Al Al Cu Cu Cu Cu Cu Cu Al Al Cu Cu Cu Cu Cu Cu Al Al Cu Cu Cu Cu Cu Cu Al O Nb Nb Nb O O O O Nb Nb O O O O Nb Nb Nb O O Nb Nb Nb O O O O Nb Nb O O O O Nb Nb Nb O O Nb Nb Nb O O O O Nb Nb O O O O Nb Nb Nb O O Nb Nb Nb O O O O Nb Nb O O O O Nb Nb Nb O O Nb Nb Nb O O O O Nb Nb O O O O Nb Nb Nb O O Nb Nb Nb O O O O Nb Nb O O O O Nb Nb Nb O", "substrate_atoms": 120, "positions_from_the_learned_potential_A": [[-6.26, 10.19, 6.82], [-6.26, 12.74, 6.86], [-8.35, 11.47, 7.46], [-8.35, 14.01, 7.46], [-6.26, 11.47, 9.01], [-10.44, 8.92, 9.01], [-8.35, 10.19, 9.69], [-8.35, 12.74, 9.72], [-6.26, 10.19, 11.2], [-6.26, 12.74, 11.2], [-8.35, 11.46, 11.93], [-8.35, 14.02, 11.93], [-6.26, 11.47, 13.38], [-10.44, 8.91, 13.38], [-8.35, 10.21, 14.1], [-8.36, 12.78, 14.13], [-6.25, 10.21, 15.62], [-6.26, 12.75, 15.64], [-8.34, 11.56, 16.25], [-8.36, 14.06, 16.44], [-6.07, 11.48, 18.0], [-10.36, 8.91, 17.84], [-8.13, 10.25, 18.17], [-8.24, 12.72, 18.61], [-2.09, 5.09, 6.82], [-2.09, 7.64, 6.86], [-4.17, 6.37, 7.46], [-4.17, 8.91, 7.46], [-2.09, 6.37, 9.01], [-2.09, 8.92, 9.01], [-4.18, 5.09, 9.69], [-4.18, 7.64, 9.72], [-2.09, 5.1, 11.2], [-2.09, 7.64, 11.2], [-4.18, 6.37, 11.93], [-4.18, 8.92, 11.93], [-2.09, 6.37, 13.38], [-2.09, 8.91, 13.38], [-4.17, 5.1, 14.12], [-4.17, 7.63, 14.11], [-2.1, 5.09, 15.6], [-2.1, 7.6, 15.6], [-4.17, 6.37, 16.37], [-4.12, 8.87, 16.28], [-2.15, 6.3, 17.92], [-2.15, 8.75, 17.91], [-4.35, 5.05, 18.53], [-4.22, 7.5, 18.87], [-2.09, 10.19, 6.82], [-6.26, 7.64, 6.86], [-4.17, 11.47, 7.46], [-8.35, 8.91, 7.46], [-6.26, 6.37, 9.01], [-6.26, 8.92, 9.01], [-4.18, 10.19, 9.69], [-8.35, 7.64, 9.72], [-2.09, 10.19, 11.2], [-6.26, 7.64, 11.2], [-4.18, 11.46, 11.93], [-8.35, 8.92, 11.93], [-6.26, 6.37, 13.38], [-6.26, 8.91, 13.38], [-4.17, 10.18, 14.09], [-8.36, 7.63, 14.08], [-2.07, 10.14, 15.61], [-6.26, 7.63, 15.57], [-4.15, 11.42, 16.26], [-8.34, 8.91, 16.2], [-6.26, 6.28, 17.74], [-6.09, 8.87, 17.73], [-4.12, 10.09, 18.46], [-8.15, 7.7, 18.31], [-10.44, 10.19, 6.82], [-10.44, 12.74, 6.86], [0.0, 1.28, 7.46], [0.0, 3.81, 7.46], [-10.44, 11.47, 9.01], [2.09, 3.82, 9.01], [-8.35, 15.29, 9.69], [-0.0, 2.55, 9.72], [-10.44, 10.19, 11.2], [-10.44, 12.74, 11.2], [0.0, 1.27, 11.93], [0.0, 3.83, 11.93], [-10.44, 11.47, 13.38], [2.09, 3.82, 13.38], [-0.01, 0.01, 14.16], [0.02, 2.54, 14.16], [-10.44, 10.22, 15.63], [2.08, 2.56, 15.75], [0.01, 1.23, 16.44], [-0.03, 3.81, 16.35], [-10.37, 11.43, 18.03], [2.13, 3.85, 18.14], [-12.35, 10.11, 18.87], [-0.05, 2.53, 18.51], [2.09, 5.09, 6.82], [-2.09, 2.55, 6.86], [0.0, 6.37, 7.46], [-4.17, 3.81, 7.46], [2.09, 6.37, 9.01], [-2.09, 3.82, 9.01], [-0.0, 5.09, 9.69], [-0.0, 7.64, 9.72], [2.09, 5.1, 11.2], [-2.09, 2.55, 11.2], [0.0, 6.37, 11.93], [-4.18, 3.83, 11.93], [2.09, 6.37, 13.38], [-2.09, 3.82, 13.38], [-0.0, 5.09, 14.13], [-0.0, 7.65, 14.12], [2.07, 5.07, 15.63], [-2.09, 2.52, 15.59], [-0.03, 6.41, 16.32], [-4.23, 3.8, 16.36], [2.06, 6.36, 17.8], [-2.2, 3.81, 17.73], [0.04, 5.16, 18.38], [-0.18, 7.58, 18.9], [-2.27, 8.04, 31.58], [-6.93, 11.82, 30.93], [-5.63, 4.67, 30.66], [-3.82, 6.89, 30.65], [-5.04, 8.44, 30.59], [-8.44, 10.65, 30.54], [-10.27, 8.44, 30.54], [-3.22, 10.65, 30.58], [-5.02, 10.27, 29.61], [-6.54, 7.26, 29.66], [-6.68, 9.15, 28.78], [-3.29, 7.04, 28.76], [-1.49, 9.22, 28.76], [-8.43, 7.02, 28.79], [-6.12, 12.94, 28.49], [-7.87, 10.81, 28.5], [-4.98, 5.99, 27.99], [-4.39, 9.76, 27.68], [-9.54, 9.7, 27.7], [-2.69, 8.37, 27.24], [-7.74, 6.51, 26.81], [-6.05, 8.58, 26.81], [-7.2, 10.24, 26.54], [-4.37, 7.31, 26.51], [-6.15, 5.13, 26.51], [-5.43, 12.4, 26.54], [-7.29, 12.12, 25.68], [-8.82, 9.11, 25.68], [-2.65, 5.9, 24.84], [-5.48, 8.81, 24.83], [-3.7, 10.97, 24.85], [-4.4, 3.72, 24.78], [-2.09, 9.62, 24.5], [-3.81, 7.55, 24.51], [-7.16, 7.74, 24.09], [-6.58, 11.48, 23.7], [-5.47, 6.38, 23.65], [-4.9, 10.11, 23.33], [-9.98, 8.27, 22.92], [-8.22, 10.36, 22.85], [-3.19, 6.96, 22.54], [-6.56, 9.03, 22.55], [-8.39, 6.9, 22.68], [-1.37, 9.1, 22.52], [-3.26, 8.88, 21.66], [-4.76, 5.81, 21.66], [-4.77, 7.72, 20.68], [-7.77, 10.5, 20.86], [-5.95, 12.78, 20.98], [-6.66, 5.57, 20.96], [-4.34, 11.39, 20.73], [-6.04, 9.37, 20.53], [-9.43, 9.44, 20.32], [-7.73, 8.06, 20.06], [-8.53, 13.13, 31.58], [-0.67, 6.72, 30.93], [-11.89, 9.77, 30.66], [-10.08, 11.98, 30.65], [1.22, 3.35, 30.59], [-2.18, 5.56, 30.54], [-4.0, 3.34, 30.54], [3.04, 5.55, 30.58], [1.24, 5.18, 29.61], [-0.28, 2.17, 29.66], [-0.42, 4.06, 28.78], [-9.55, 12.13, 28.76], [-7.76, 14.32, 28.76], [-2.17, 1.93, 28.79], [0.14, 7.84, 28.49], [-1.61, 5.72, 28.5], [-11.24, 11.09, 27.99], [1.87, 4.66, 27.68], [-3.28, 4.6, 27.7], [-8.95, 13.47, 27.24], [-1.48, 1.42, 26.81], [0.22, 3.49, 26.81], [-0.94, 5.15, 26.54], [-10.63, 12.41, 26.51], [-12.42, 10.22, 26.51], [0.83, 7.31, 26.54], [-1.03, 7.02, 25.68], [-2.56, 4.02, 25.68], [-8.9, 10.99, 24.84], [0.8, 3.75, 24.85], [2.57, 5.92, 24.84], [-10.69, 8.82, 24.85], [-8.37, 14.72, 24.54], [-10.06, 12.65, 24.53], [-0.89, 2.68, 24.1], [-0.26, 6.45, 23.7], [0.8, 1.3, 23.71], [1.4, 5.1, 23.35], [-3.67, 3.21, 22.79], [-1.96, 5.33, 22.92], [-9.39, 12.04, 22.6], [-0.29, 4.04, 22.69], [-2.06, 1.84, 22.55], [-7.66, 14.2, 22.62], [3.04, 3.71, 21.69], [-11.05, 10.92, 21.78], [1.47, 2.59, 20.94], [-1.29, 5.58, 20.99], [0.51, 7.73, 20.64], [-0.33, 0.35, 20.86], [2.05, 6.23, 20.57], [0.38, 4.23, 20.78], [-2.74, 4.48, 20.32], [-1.06, 2.93, 20.03]], "relaxed_positions_A": [[-6.26, 10.19, 6.82], [-6.26, 12.74, 6.86], [-8.35, 11.47, 7.46], [-8.35, 14.01, 7.46], [-6.26, 11.47, 9.01], [-10.44, 8.92, 9.01], [-8.35, 10.19, 9.69], [-8.35, 12.74, 9.72], [-6.26, 10.19, 11.2], [-6.26, 12.74, 11.2], [-8.35, 11.46, 11.93], [-8.35, 14.02, 11.93], [-6.26, 11.47, 13.38], [-10.44, 8.91, 13.38], [-8.35, 10.21, 14.13], [-8.36, 12.78, 14.16], [-6.25, 10.21, 15.66], [-6.26, 12.75, 15.68], [-8.35, 11.54, 16.31], [-8.37, 14.07, 16.48], [-6.04, 11.52, 18.1], [-10.34, 8.94, 17.89], [-8.09, 10.26, 18.26], [-8.23, 12.74, 18.62], [-2.09, 5.09, 6.82], [-2.09, 7.64, 6.86], [-4.17, 6.37, 7.46], [-4.17, 8.91, 7.46], [-2.09, 6.37, 9.01], [-2.09, 8.92, 9.01], [-4.18, 5.09, 9.69], [-4.18, 7.64, 9.72], [-2.09, 5.1, 11.2], [-2.09, 7.64, 11.2], [-4.18, 6.37, 11.93], [-4.18, 8.92, 11.93], [-2.09, 6.37, 13.38], [-2.09, 8.91, 13.38], [-4.18, 5.1, 14.13], [-4.18, 7.63, 14.14], [-2.11, 5.11, 15.61], [-2.09, 7.61, 15.62], [-4.17, 6.38, 16.43], [-4.11, 8.87, 16.33], [-2.15, 6.32, 17.98], [-2.13, 8.75, 17.92], [-4.3, 5.05, 18.6], [-4.25, 7.52, 18.92], [-2.09, 10.19, 6.82], [-6.26, 7.64, 6.86], [-4.17, 11.47, 7.46], [-8.35, 8.91, 7.46], [-6.26, 6.37, 9.01], [-6.26, 8.92, 9.01], [-4.18, 10.19, 9.69], [-8.35, 7.64, 9.72], [-2.09, 10.19, 11.2], [-6.26, 7.64, 11.2], [-4.18, 11.46, 11.93], [-8.35, 8.92, 11.93], [-6.26, 6.37, 13.38], [-6.26, 8.91, 13.38], [-4.17, 10.18, 14.12], [-8.36, 7.63, 14.12], [-2.07, 10.16, 15.62], [-6.26, 7.64, 15.6], [-4.15, 11.42, 16.34], [-8.34, 8.91, 16.26], [-6.23, 6.27, 17.79], [-6.07, 8.87, 17.79], [-4.1, 10.09, 18.52], [-8.08, 7.71, 18.41], [-10.44, 10.19, 6.82], [-10.44, 12.74, 6.86], [0.0, 1.28, 7.46], [0.0, 3.81, 7.46], [-10.44, 11.47, 9.01], [2.09, 3.82, 9.01], [-8.35, 15.29, 9.69], [-0.0, 2.55, 9.72], [-10.44, 10.19, 11.2], [-10.44, 12.74, 11.2], [0.0, 1.27, 11.93], [0.0, 3.83, 11.93], [-10.44, 11.47, 13.38], [2.09, 3.82, 13.38], [-0.01, 0.01, 14.17], [0.02, 2.54, 14.19], [-10.45, 10.22, 15.64], [2.08, 2.57, 15.74], [0.01, 1.25, 16.51], [-0.02, 3.82, 16.39], [-10.37, 11.45, 18.06], [2.09, 3.85, 18.14], [-12.39, 10.16, 18.88], [-0.15, 2.57, 18.6], [2.09, 5.09, 6.82], [-2.09, 2.55, 6.86], [0.0, 6.37, 7.46], [-4.17, 3.81, 7.46], [2.09, 6.37, 9.01], [-2.09, 3.82, 9.01], [-0.0, 5.09, 9.69], [-0.0, 7.64, 9.72], [2.09, 5.1, 11.2], [-2.09, 2.55, 11.2], [0.0, 6.37, 11.93], [-4.18, 3.83, 11.93], [2.09, 6.37, 13.38], [-2.09, 3.82, 13.38], [-0.01, 5.09, 14.14], [-0.0, 7.65, 14.15], [2.07, 5.09, 15.66], [-2.09, 2.52, 15.6], [-0.04, 6.41, 16.38], [-4.25, 3.81, 16.39], [2.03, 6.38, 17.87], [-2.23, 3.79, 17.71], [-0.01, 5.15, 18.47], [-0.16, 7.6, 18.99], [-2.26, 8.01, 31.67], [-6.93, 11.8, 31.02], [-5.62, 4.65, 30.74], [-3.81, 6.87, 30.74], [-5.03, 8.42, 30.68], [-8.44, 10.63, 30.63], [-10.26, 8.41, 30.63], [-3.22, 10.63, 30.67], [-5.02, 10.25, 29.7], [-6.53, 7.24, 29.75], [-6.67, 9.13, 28.87], [-3.28, 7.01, 28.85], [-1.48, 9.2, 28.85], [-8.42, 7.0, 28.88], [-6.12, 12.92, 28.58], [-7.86, 10.79, 28.59], [-4.97, 5.97, 28.08], [-4.38, 9.74, 27.77], [-9.53, 9.68, 27.78], [-2.68, 8.35, 27.33], [-7.73, 6.49, 26.9], [-6.04, 8.56, 26.9], [-7.2, 10.22, 26.63], [-4.36, 7.29, 26.6], [-6.15, 5.11, 26.6], [-5.42, 12.38, 26.63], [-7.29, 12.1, 25.77], [-8.81, 9.09, 25.77], [-2.64, 5.89, 24.92], [-5.48, 8.78, 24.9], [-3.69, 10.96, 24.92], [-4.4, 3.69, 24.86], [-2.1, 9.57, 24.6], [-3.79, 7.55, 24.59], [-7.18, 7.73, 24.17], [-6.57, 11.45, 23.8], [-5.48, 6.35, 23.66], [-4.87, 10.08, 23.4], [-9.95, 8.24, 23.05], [-8.19, 10.32, 22.96], [-3.17, 6.91, 22.59], [-6.55, 8.99, 22.61], [-8.39, 6.88, 22.72], [-1.34, 9.06, 22.56], [-3.25, 8.84, 21.75], [-4.86, 5.85, 21.85], [-4.77, 7.67, 20.78], [-7.84, 10.5, 20.96], [-6.02, 12.78, 21.11], [-6.67, 5.57, 21.08], [-4.39, 11.38, 20.78], [-6.07, 9.36, 20.58], [-9.41, 9.33, 20.36], [-7.73, 8.06, 20.21], [-8.53, 13.11, 31.67], [-0.66, 6.7, 31.02], [-11.89, 9.75, 30.74], [-10.07, 11.96, 30.74], [1.23, 3.32, 30.68], [-2.17, 5.54, 30.63], [-4.0, 3.32, 30.63], [3.05, 5.53, 30.67], [1.25, 5.15, 29.7], [-0.27, 2.14, 29.75], [-0.41, 4.04, 28.87], [-9.54, 12.11, 28.85], [-7.75, 14.3, 28.85], [-2.16, 1.91, 28.88], [0.15, 7.82, 28.58], [-1.6, 5.69, 28.59], [-11.24, 11.07, 28.08], [1.88, 4.64, 27.77], [-3.27, 4.58, 27.78], [-8.94, 13.44, 27.33], [-1.47, 1.4, 26.9], [0.22, 3.46, 26.9], [-0.93, 5.12, 26.63], [-10.62, 12.38, 26.6], [-12.41, 10.2, 26.6], [0.84, 7.28, 26.63], [-1.02, 7.0, 25.77], [-2.55, 3.99, 25.77], [-8.88, 10.97, 24.93], [0.8, 3.73, 24.94], [2.58, 5.9, 24.92], [-10.69, 8.8, 24.96], [-8.38, 14.7, 24.63], [-10.05, 12.64, 24.63], [-0.9, 2.67, 24.18], [-0.24, 6.42, 23.79], [0.83, 1.26, 23.83], [1.43, 5.06, 23.44], [-3.64, 3.18, 22.86], [-1.94, 5.29, 23.01], [-9.36, 11.99, 22.7], [-0.27, 4.0, 22.74], [-2.04, 1.82, 22.62], [-7.62, 14.18, 22.72], [3.08, 3.69, 21.82], [-11.08, 10.96, 21.94], [1.52, 2.54, 21.05], [-1.31, 5.63, 21.12], [0.52, 7.75, 20.75], [-0.31, 0.34, 20.96], [2.04, 6.2, 20.63], [0.45, 4.19, 20.84], [-2.46, 4.37, 20.24], [-1.03, 2.87, 20.26]], "largest_force_eV_per_A": 0.055}, "run_times": ["structure search with the learned potential PET-MAD and D3 (228 atoms): 408 s on 16 vCPUs (Intel Xeon).", "r²SCAN+rVV10 relaxation of a slab in our DFT code, 8 runs (108 to 228 atoms): 202 to 3,682 s each on 16 vCPUs (AMD EPYC, Intel Xeon).", "r²SCAN+rVV10 single point of a slab in our DFT code, 3 runs (228 atoms): 331 to 418 s each on 60 vCPUs (AMD EPYC).", "r²SCAN+rVV10 single point of a slab in our DFT code, 4 runs (108 to 120 atoms): 95 to 262 s each on 16 vCPUs (AMD EPYC)."]}